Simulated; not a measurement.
{"formula": "PtGeSe3", "space_group": "C2/m", "property": "band gap", "method": {"name": "HSE06, without phonons or spin–orbit coupling, but for the values that name the coupling", "program": "dft", "known_error": "In our tests on nine compounds of Pd, Pt or Ir without moments, none an oxide, fluoride or chloride, HSE06 missed the measured gap by 0.3 eV on average, either way."}, "notes": ["The change that spin–orbit coupling makes to the gap is from HSE06 made self-consistent with it.", "Coordinates of k are in the reciprocal axes of the conventional cell."], "caution": "The crystal's structure or ground state is in some doubt; see the notes after the results.", "values": {"band_gap_eV": 1.4, "gap_type": "direct", "valence_top_at": "zone-boundary point k = (0, 0, 0.5)", "conduction_bottom_at": "zone-boundary point k = (0, 0, 0.5)", "least_direct_gap_eV": 1.4, "band_gap_with_spin_orbit_eV": 1.34, "least_direct_gap_with_spin_orbit_eV": 1.34}, "structure": {"cell": {"a": 14.92, "b": 3.645, "c": 9.532, "beta": 107.72}, "sites": [["Pt", "4i", 0.1195, 0, 0.4749], ["Ge", "4i", 0.4169, 0, 0.1936], ["Se", "4i", 0.1289, 0, 0.9721], ["Se", "4i", 0.3189, 0, 0.3513], ["Se", "4i", 0.4155, 0, 0.7042]], "relaxed_in": "r²SCAN+rVV10", "starting_structure": "a calculated one from the Open Quantum Materials Database"}, "ground_state": {"method": "r²SCAN+rVV10", "program": "dft", "energy_above_hull_meV_per_atom": 80, "band_gap_eV": 0.84, "band_gap_with_spin_orbit_eV": 0.79, "magnetic_order": "none"}, "notes_on_the_results": {"notes": ["The remaining notes are on the crystal's structure and ground state.", "The crystal's relaxation moved far from the starting structure."]}, "run_times": {"this_property": ["HSE06 single point with band energies, 2 runs (10 atoms): 11 s (25 k-points, bands at 1 k-point) and 26 s (60 k-points, bands at 4 k-points) on 16 vCPUs (AMD EPYC).", "HSE06+SOC single point with band energies (10 atoms, 25 k-points, bands at 1 k-point): 56 s on 32 vCPUs (AMD EPYC).", "Together these used 40 vCPU-minutes."]}}